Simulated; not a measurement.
{"formula": "C30H18F12N6P2RhS6", "space_group": "C2/m", "property": "magnetic ground state among collinear orders", "method": {"name": "r²SCAN+rVV10", "program": "dft", "known_error": "On insulators without a U in our tests, it told rightly whether a magnet has a net moment or is an antiferromagnet in 124 of 135, missed measured ordered moments by 0.4 μB on average, and gave an order to 9 of 22 that really have none. Its competing phases and elements may have used any of our builds. Put on one zero, their energies agreed within 0.13 meV per atom in nine of ten, but about one magnetic run in fifty ended in another state."}, "notes": ["The moments are spins alone, and a site's is that within a sphere whose radius is about 0.4 of its atom's shortest bond.", "A label such as N1 counts that element's sites, in the structure's order.", "Without a U, the gap in r²SCAN+rVV10 of a compound with moments on an open d shell can be several times too narrow."], "caution": "Some of these results are doubtful; see the notes after them.", "structure": {"cell": {"a": 11.188, "b": 20.83, "c": 7.473, "beta": 100.92}, "sites": [["Rh", "2a", 0, 0, 0], ["C", "4i", 0.2719, 0, 0.5967], ["C", "8j", 0.0795, 0.1209, 0.8239], ["C", "8j", 0.1203, 0.0548, 0.3846], ["C", "8j", 0.154, 0.1738, 0.8112], ["C", "8j", 0.1824, 0.3823, 0.0045], ["C", "8j", 0.2199, 0.0573, 0.5274], ["C", "8j", 0.2265, 0.3271, 0.0968], ["C", "8j", 0.2383, 0.0667, 1.0023], ["P", "4h", 0, 0.3355, 0.5], ["N", "4i", 0.0717, 0, 0.3103], ["N", "8j", 0.1185, 0.0691, 0.9285], ["H", "4i", 0.3529, 0, 0.7024], ["H", "8j", 0.0886, 0.3869, 0.9361], ["H", "8j", 0.1174, 0.2139, 0.7262], ["H", "8j", 0.1669, 0.2867, 0.1062], ["H", "8j", 0.2573, 0.1029, 0.5774], ["S", "4i", 0.3049, 0, 0.1274], ["S", "8j", 0.0702, 0.1305, 0.2958], ["F", "8j", 0.0327, 0.2808, 0.3629], ["F", "8j", 0.0308, 0.3905, 0.3626], ["F", "8j", 0.1401, 0.3349, 0.6064]], "relaxed_in": "r²SCAN+rVV10", "starting_structure": "a measured one from the Crystallography Open Database"}, "values": {"magnetic_order": "ferromagnetic", "kind_of_order_is_decided_in_this_method": false, "net_moment_μB_per_formula_unit": 1.0, "magnetisation_T": 0.014, "site_moments_μB": {"Rh": 0.58, "N1": 0.05}}, "ground_state": {"method": "r²SCAN+rVV10", "program": "dft", "energy_above_hull_meV_per_atom": 256}, "notes_on_the_results": {"notes": ["The magnetic order is undecided, since the lowest states are too close to rank with confidence. One of them has opposed spins and no net moment, and the values are for another. The spins lie 7.5 Å or more apart and hardly couple, so they would be paramagnetic at all but the lowest temperatures.", "This is the lowest state found from seven collinear starts. With the full k-points, and relaxed only where that promised a gain, the best other state, in which the share of Rh–Rh pairs that are opposed is none at 7.47 Å, all at 11.19 Å and half at 11.82 Å, lies within 0.1 meV per Rh of it.", "Holding a net 3 μB per Rh in place of 1 costs 2.3 eV with no atom moved, so that wasn't relaxed. Holding a net 5 μB per Rh in place of 1 costs 4.8 eV with no atom moved, so that wasn't relaxed.", "The ground state leaves out spin–orbit coupling, which is strong on Rh, and can change or remove the moments, and with them the order and any gap."]}}